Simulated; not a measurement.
{"formula": "LiZnSb", "space_group": "P6_3mc", "property": "second-order optical susceptibility", "method": {"name": "r²SCAN perturbation theory to third order, for the electrons at low frequency with the ions held", "program": "The DFT code, with our own scripts for the figures over directions", "known_error": "In our tests on CdTe, ZnGeP₂, GaAs and ZnO, whose gaps in r²SCAN are under 1.5 eV, the largest entries were 1.2, 1.2, 1.35 and 3.2 times those measured with infrared light (ZnO's by Zu et al., arXiv:2304.14532), and a smaller entry was far rougher."}, "notes": ["The response has local fields but no excitons, and keeps r²SCAN's own gap, which is about 0.8 eV on its k-mesh, though a mesh can miss the band edges.", "d is half of χ⁽²⁾, in Voigt's notation with x along a and z along c. Symmetry, and Kleinman's at low frequency, gives the entries that aren't listed, and all change sign in the inverted crystal.", "A powder's d is Kurtz and Perry's root mean square over orientations, which ignores phase matching. The largest d is a size, without its sign.", "The values leave out spin–orbit coupling.", "The remaining notes are on the crystal's structure and ground state.", "With spin–orbit coupling a gap in r²SCAN is usually too narrow, so it needn't be nearer the real one than the gap without."], "caution": "The crystal's structure or ground state is in some doubt; see the notes after the results.", "structure": {"cell": {"a": 4.42, "c": 7.171}, "sites": [["Li", "2a", 0, 0, 0], ["Zn", "2b", "1/3", "2/3", 0.167], ["Sb", "2b", "1/3", "2/3", 0.7844]], "relaxed_in": "r²SCAN", "starting_structure": "a calculated one from the Materials Project"}, "values": {"powder_d_pm_per_V": 166, "largest_d_with_pump_and_harmonic_polarised_alike_pm_per_V": 409, "light_polarised_for_that_d": "along c", "d_pm_per_V": {"d33": -409, "d31": 42.7}, "refractive_indices_for_light_polarised": {"across c": 3.746, "along c": 3.902}, "miller_ratio_pm_per_V": 0.069}, "ground_state": {"method": "r²SCAN", "program": "dft", "energy_above_hull_meV_per_atom": 0, "magnetic_order": "none"}, "notes_on_the_results": {"notes": ["Miller's ratio is the powder's d over the cube of the mean linear susceptibility. The run bounds its own numerical error at 0.74 pm/V in an entry of d.", "The remaining notes are on the crystal's structure and ground state.", "Without spin–orbit coupling, a narrow gap in r²SCAN of a compound of Sb, Te, Hg or Tl can be too wide as well as too narrow."]}, "run_times": {"this_property": ["r²SCAN DFPT Raman tensors and χ⁽²⁾ with their ground state (6 atoms, 100 k-points, 1,764-point k-mesh for the density and further k-points of its own for the field's response): 9.6 min on 16 vCPUs (Intel Xeon)."]}}